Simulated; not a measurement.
{"formula": "Ba2Hf3O8", "space_group": "C2/m", "property": "lattice thermal conductivity", "of": {"temperature_K": 300}, "method": {"name": "the phonons' Boltzmann equation with three-phonon, four-phonon and isotope scattering, and wave-like tunnelling between branches, on forces from r²SCAN", "program": "The DFT code, phono3py 4.13 and FourPhonon 1.3, with our own scripts for the force constants", "known_error": "In our test of r²SCAN near 300 K on 44 crystals that are bonded in three dimensions, it lay typically 13% above single crystals' measured values and 50% above polycrystals', and one in ten was off by a factor of 2."}, "notes": ["The crystal is taken as perfectly ordered, and any mixing of its elements on one kind of site, as in a solid solution, would usually lower the conductivity, and greatly if their masses differ widely.", "The conductivity is a mean over directions, for the perfect lattice as it is at 0 K, whether or not that survives to this temperature.", "The force constants were fitted to the forces in 108 randomly displaced supercells, with Born charges found by perturbation theory with r²SCAN.", "The strongest bonds set the cubic forces' share, which says little of a loosely held atom.", "The carriers' medians are weighted by the heat that each mode carries, and that of the free path needn't be the product of the other two. These medians follow whichever modes still carry the heat, so more scattering can raise them.", "Branches are counted from the lowest at each wavevector.", "The phonons' mesh has 630 wavevectors, and a listed mode's share of the heat is that of all its equivalent wavevectors together. The modes nearest Γ also stand for the longer waves that the mesh misses, so their shares, and those of the lowest frequencies, depend on the mesh.", "Tunnelling between branches is in the conductivity, and is left out of the shares of the heat and of the medians.", "The grains' walls are taken to scatter every phonon. The values by axis within one grain have the bulk crystal's tunnelling.", "An element's sites are numbered in the order in which the structure lists them.", "Wavevectors q are in the reciprocal axes of the conventional cell.", "The values leave out spin–orbit coupling.", "The remaining notes are on the crystal's structure and ground state.", "The gap in r²SCAN is typically 20 to 30% too narrow, by our tests."], "values": {"conductivity_W_per_m_K": 5.5, "conductivity_by_axis_W_per_m_K": {"a": 4.1, "b": 5.6, "c": 6.9}, "principal_conductivities_W_per_m_K": [4.0, 5.6, 7.0], "isotopically_pure_conductivity_W_per_m_K": 5.5, "conductivity_in_100_nm_grains_W_per_m_K": 3.4, "conductivity_by_axis_within_one_100_nm_grain_W_per_m_K": {"a": 2.5, "b": 3.6, "c": 4.2}, "frequency_below_which_heat_is_carried_in_100_nm_grains_cm-1": {"50%": 57, "90%": 190}, "percent_of_heat_by_the_lowest_three_branches_in_100_nm_grains": 66, "lattice_thermal_diffusivity_mm2_per_s": 2.7, "isochoric_heat_capacity_MJ_per_m3_K": 2.03, "heat_carriers": {"median_free_path_nm": 57, "median_speed_km_per_s": 2.3, "median_lifetime_ps": 20, "percent_of_heat_capacity_that_carries_half_the_heat": 0.78}, "frequency_below_which_heat_is_carried_cm-1": {"50%": 46, "90%": 133}, "percent_of_heat_by_frequency_cm-1": {"0 to 25": 18, "25 to 50": 37, "50 to 75": 23, "75 to 100": 8, "100 to 125": 4, "125 to 150": 2, "150 to 175": 2, "175 to 200": 1, "200 to 225": 1, "over 225": 5}, "percent_of_heat_by_branch": {"1": 27, "2": 27, "3": 25, "4": 2, "5": 2, "6": 1, "7 to 39": 16}, "modes_that_carry_the_most_heat": [{"branch": 3, "at": "q = (0, 0, 1/9)", "equivalent_wavevectors": 2, "frequency_cm-1": 36, "speed_km_per_s": 5.0, "lifetime_ps": 49, "percent_of_heat": 2.6}, {"branch": 3, "at": "q = (1/5, 0, 0)", "equivalent_wavevectors": 2, "frequency_cm-1": 26, "speed_km_per_s": 4.5, "lifetime_ps": 76, "percent_of_heat": 2.5}, {"branch": 3, "at": "q = (1/5, 1/7, 0)", "equivalent_wavevectors": 4, "frequency_cm-1": 43, "speed_km_per_s": 4.8, "lifetime_ps": 28, "percent_of_heat": 2.4}, {"branch": 1, "at": "q = (1/5, 0, −1/9)", "equivalent_wavevectors": 2, "frequency_cm-1": 16, "speed_km_per_s": 2.5, "lifetime_ps": 170, "percent_of_heat": 2.3}, {"branch": 3, "at": "q = (1/5, 1/7, −1/9)", "equivalent_wavevectors": 4, "frequency_cm-1": 50, "speed_km_per_s": 4.6, "lifetime_ps": 28, "percent_of_heat": 2.2}, {"branch": 3, "at": "q = (0, 1/7, 0)", "equivalent_wavevectors": 2, "frequency_cm-1": 38, "speed_km_per_s": 5.0, "lifetime_ps": 35, "percent_of_heat": 2.1}, {"branch": 3, "at": "q = (1/5, 0, −1/9)", "equivalent_wavevectors": 2, "frequency_cm-1": 38, "speed_km_per_s": 5.0, "lifetime_ps": 37, "percent_of_heat": 2.0}, {"branch": 3, "at": "q = (0, 1/7, 1/9)", "equivalent_wavevectors": 4, "frequency_cm-1": 52, "speed_km_per_s": 4.6, "lifetime_ps": 23, "percent_of_heat": 1.9}], "heat_capacity_weighted_anharmonic_linewidth_percent_of_frequency": 2.2, "cubic_forces_at_classical_thermal_displacements_percent_of_harmonic": 15, "four_phonon_percent_of_heat_carrying_phonons_scattering": 4, "tunnelling_percent_of_conductivity": 5}, "structure": {"cell": {"a": 12.556, "b": 6.561, "c": 5.521, "beta": 110.33}, "sites": [["Ba", "4i", 0.2811, 0, 0.8343], ["Hf", "2a", 0, 0, 0], ["Hf", "4h", 0, 0.2616, 0.5], ["O", "4i", 0.0907, 0, 0.402], ["O", "4i", 0.3995, 0, 0.5268], ["O", "8j", 0.0947, 0.2153, 0.8855]], "relaxed_in": "r²SCAN", "starting_structure": "a calculated one from the Alexandria database"}, "ground_state": {"method": "r²SCAN", "program": "dft", "energy_above_hull_meV_per_atom": 104, "magnetic_order": "none"}, "notes_on_the_results": {"notes": ["The direction of the lowest principal value lies 9° from a.", "The conductivity would be 4% higher without four-phonon scattering, and unchanged in the relaxation-time approximation.", "Our own correction for the longest sound waves, which phono3py's mesh samples poorly, gives 14% of the conductivity.", "Tunnelling isn't calculated again for the mean values without four-phonon scattering, with one isotope of each element and in grains, but is held at 0.27 W/(m K).", "By the fitted force constants, the lowest optical mode at Γ is 85 cm⁻¹, with 62% of its kinetic energy on Hf (62% on Hf2) and 35% on Ba; and the lowest mode of the waves that double the cell, at the zone-boundary point q = (1, 0, 0), is 41 cm⁻¹, moving the atoms mostly along b, with 81% of its kinetic energy on Hf (61% on Hf2 and 20% on Hf1) and 14% on O.", "A separate calculation of its harmonic spectrum, by frozen waves, found no imaginary mode at its own wavevectors."]}, "run_times": {"this_property": ["Drawing of randomly displaced supercells: 2 s on 4 vCPUs (AMD EPYC).", "r²SCAN single point, 52 runs: from 8 s (65 atoms, 4 k-points) to 24 s (65 atoms, 2×2×2 k-mesh) on 16 vCPUs, summing to 12 min.", "r²SCAN single point, 60 runs: from 13 s (39 atoms, 3 k-points) to 38 s (65 atoms, 3 k-points) on 4 vCPUs (AMD EPYC), summing to 24 min.", "r²SCAN DFPT permittivity and Born charges with their ground state (13 atoms, 48 k-points, further k-points of its own for the field's response): 50 s on 4 vCPUs (Intel Xeon Platinum 8488C).", "phono3py and FourPhonon, phonon Boltzmann transport with three-phonon scattering and randomly sampled four-phonon processes, after a fit of force constants to given forces (13 atoms, 630 three-phonon q-points): 6.3 min on 16 vCPUs (Intel Xeon).", "Together these used 6.4 vCPU-hours."]}}